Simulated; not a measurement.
{"formula": "Rb4MgCd3Cl12", "space_group": "Im-3m", "property": "band gap", "method": {"name": "HSE06, without phonons or spin–orbit coupling, but for the values that name the coupling", "program": "dft", "known_error": "In our tests on 31 oxides and halides of Zn, Cd, Ga, In, Ge, Sn or Sb, HSE06's gap was nearly always narrower than the measured one, by 0.55 eV on average."}, "notes": ["Whether the gap is direct is left open, since the calculated cell is nearly 4 copies of a smaller one, whose bands it folds together."], "structure": {"cell": {"a": 10.255}, "sites": [["Rb", "8c", 0.25, 0.25, 0.25], ["Mg", "2a", 0, 0, 0], ["Cd", "6b", 0, 0.5, 0.5], ["Cl", "12d", 0.25, 0, 0.5], ["Cl", "12e", 0.2435, 0, 0]], "relaxed_in": "r²SCAN+rVV10", "starting_structure": "a calculated one from the Alexandria database"}, "values": {"band_gap_eV": 3.65, "gap_type": null, "least_direct_gap_eV": null, "band_gap_with_spin_orbit_eV": 3.65}, "ground_state": {"method": "r²SCAN+rVV10", "program": "dft", "energy_above_hull_meV_per_atom": 21, "band_gap_eV": 2.98, "magnetic_order": "none"}, "notes_on_the_results": {"notes": ["Spin–orbit coupling doesn't change the gap in r²SCAN on this structure, and so is taken not to change HSE06's."]}, "run_times": {"this_property": ["HSE06 single point with band energies (20 atoms, 3×3×3 k-mesh, bands at 1 k-point): 63 s on 16 vCPUs (Intel Xeon).", "r²SCAN single point, 2 runs (20 atoms): 9 s (3×3×3 k-mesh) and 12 s (5×5×5 k-mesh) on 4 vCPUs.", "r²SCAN single point with band energies (20 atoms, 3×3×3 k-mesh, bands at 22 k-points): 8 s on 16 vCPUs (Intel Xeon).", "r²SCAN single point with band energies (20 atoms, 3×3×3 k-mesh, bands at 2 k-points): 10 s on 4 vCPUs (AMD EPYC).", "r²SCAN+SOC single point with band energies (20 atoms, 3×3×3 k-mesh, with a search for the band edges): 86 s on 16 vCPUs (AMD EPYC).", "Together these used 44 vCPU-minutes.", "Of these, the runs added for a study of the band edges with spin–orbit coupling used 27 vCPU-minutes."]}}